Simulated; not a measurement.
{"formula": "LiSr3BiO6", "space_group": "C2/c", "property": "relaxed structure and formation energy", "method": {"name": "r²SCAN", "program": "dft", "known_error": "On oxides and halides in our tests, it missed measured formation enthalpies by 0.07 eV per atom and volumes by 1% on average. Its competing phases and elements may have used any of our builds. Put on one zero, their energies agreed within 0.13 meV per atom in nine of ten, but about one magnetic run in fifty ended in another state."}, "notes": ["A learned potential took the relaxation's first steps, and DFT finished it. No distortion of lower symmetry was looked for, except any that an order of spins or orbitals brings, so the crystal may be unstable against one.", "The values with spin–orbit coupling rest on a further run, with no atom moved. All the others leave it out. In our tests on four compounds of Pb, formation energies lay 0.12 eV per atom below measured enthalpies on average without the coupling, and 0.03 below with it.", "The hull is built from a list of measured and predicted phases of these elements, in the same method. Most of those were relaxed by a learned potential and then loosely by DFT, which in a few left the potential's cell as it was.", "Without spin–orbit coupling, which lowers free atoms of Tl, Pb, Bi and Po, the cohesive energy is too high.", "A label such as Sr1 counts that element's sites, in the structure's order.", "The formation energy is relative to bcc Li, fcc Sr (ferromagnetic in r²SCAN, unlike the real metal; the moments lower that metal by about 8 meV per Sr atom), rhombohedral Bi and O₂ molecules.", "The gap in r²SCAN is typically 20 to 30% too narrow, by our tests."], "structure": {"cell": {"a": 9.537, "b": 9.968, "c": 6.882, "beta": 93.45}, "sites": [["Li", "4e", 0, 0.7316, 0.25], ["Sr", "4e", 0, 0.0995, 0.25], ["Sr", "8f", 0.1768, 0.4247, 0.3971], ["Bi", "4c", 0.25, 0.25, 0], ["O", "8f", 0.0624, 0.3538, 0.0427], ["O", "8f", 0.1333, 0.0772, 0.9247], ["O", "8f", 0.2327, 0.312, 0.7084]], "relaxed_in": "r²SCAN", "before_relaxation": {"source": "a calculated one from the Alexandria database", "space_group": "C2/c", "cell": {"a": 9.663, "b": 10.112, "c": 6.975, "beta": 93.48}, "sites": [["Li", "4e", 0, 0.722, 0.25], ["Sr", "4e", 0, 0.0959, 0.25], ["Sr", "8f", 0.1762, 0.4226, 0.3988], ["Bi", "4c", 0.25, 0.25, 0], ["O", "8f", 0.0615, 0.3552, 0.0392], ["O", "8f", 0.1348, 0.0739, 0.9305], ["O", "8f", 0.2327, 0.309, 0.706]]}}, "values": {"formation_energy_eV_per_atom": -2.353, "energy_above_hull_meV_per_atom": 0, "cohesive_energy_eV_per_atom": 4.74, "band_gap_eV": 2.68, "gap_is_direct": false, "least_direct_gap_eV": 2.94, "density_g_per_cm3": 5.85, "volume_Å3_per_atom": 14.84, "magnetic_order": "none", "formation_energy_with_spin_orbit_eV_per_atom": -2.312, "band_gap_with_spin_orbit_eV": 2.71, "least_direct_gap_with_spin_orbit_eV": 2.97, "dimensions_of_bonding": 3, "is_polar": false, "nearest_neighbours_Å": {"Bi–O": 2.1, "Li–O": 2.23, "Sr–O": 2.45}, "neighbours": {"Li": "6 O (2 at 2.23, 2 at 2.30 and 2 at 2.55 Å) [distorted LiO₆ trigonal prism]", "Sr1 and Sr2": "8 O at 2.45 to 2.99 Å", "Bi": "6 O at 2.10 Å [BiO₆ octahedron]", "O1 and O3": "1 Bi at 2.10 Å, 1 Li at 2.23 to 2.30 Å and 4 Sr at 2.45 to 2.99 Å", "O2": "1 Bi at 2.10 Å, 4 Sr at 2.45 to 2.94 Å and 1 Li at 2.55 Å"}, "shortest_distances_of_other_pairs_Å": {"Li–Bi": 2.86, "Sr–Bi": 3.35, "Li–Sr": 3.41, "Sr–Sr": 3.73}, "lowest_mixture_of_other_formulas": [{"formula": "Sr6Bi2O11", "space_group": "P1", "share_of_atoms": 0.576, "formation_energy_eV_per_atom": -2.376, "structure_is_by_analogy": true}, {"formula": "Li6Sr3Bi2O11", "space_group": "Pmma", "share_of_atoms": 0.333, "formation_energy_eV_per_atom": -2.081, "structure_is_by_analogy": true}, {"formula": "SrO", "space_group": "Fm-3m", "share_of_atoms": 0.091, "formation_energy_eV_per_atom": -2.976, "structure_is_from": "the Materials Project"}], "energy_above_that_mixture_meV_per_atom": -21}, "notes_on_the_results": {"notes": ["Through its 6 O, Li shares faces with 2 Bi, edges with 9 Sr, and corners with 6 Sr. Through its 8 O, each Sr shares faces with 4 Sr and 2 Bi, edges with 3 Li and 4 Sr, and corners with 2 Li, 4 Sr and 2 Bi. Through its 6 O, Bi shares faces with 2 Li and 6 Sr, and corners with 6 Sr.", "Another structure of this formula, one from the Materials Project in space group Cc, is level with the crystal, and has nearly the same volume.", "No moments survive from a start with parallel spins.", "The band gap is indirect, from the zone-boundary point k = (0, 1, 0) to Γ. The least direct gap lies at Γ. Here k is in the reciprocal axes of the conventional cell."]}, "run_times": {"relaxation_and_ground_state": ["The learned potential PET-MAD, first guess at the structure, which DFT may not use (22 atoms): 11 s on 4 vCPUs (Intel Xeon).", "r²SCAN single point, 2 runs (22 atoms): 16 s (16 k-points) and 62 s (30 k-points, spin-polarised) on 4 vCPUs (Intel Xeon).", "r²SCAN single point (22 atoms, 128 k-points): 10 s on 16 vCPUs (Intel Xeon).", "r²SCAN relaxation (22 atoms, 30 k-points, 4 steps): 10 s on 16 vCPUs (Intel Xeon).", "r²SCAN single point with band energies (22 atoms, 30 k-points, bands at 75 k-points): 17 s on 16 vCPUs (Intel Xeon).", "r²SCAN single point with band energies (22 atoms, 30 k-points, bands at 10 k-points): 26 s on 4 vCPUs (Intel Xeon).", "r²SCAN+SOC single point with band energies (22 atoms, 16 k-points, bands at 11 k-points): 8 s on 16 vCPUs (AMD EPYC).", "Together these used 20 vCPU-minutes."]}}